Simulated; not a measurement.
{"series": "recombinative desorption, as the site's atoms change (reaction: F* + H* → HF(g); crystal: Ge; face: (110); cover of the other sites: H; site: two bonded surface atoms)", "what_changes": "the site's atoms", "about": "These values are gathered from the members' own records, and the series may have further members that aren't given here. A pair of members is compared in the methods that have both. The methods disagree on it if two put it in opposite orders, each by more than any stated margin, and it's otherwise too close to tell if one is within that margin. Signs are counted likewise. A percentage is null where the mean size is within the margin. Agreement between methods doesn't show that they're right.", "quantities": [{"quantity": "the barrier from the lowest earlier minimum on the surface to the saddle, in eV", "methods_and_checks": ["Plane-wave PAW DFT on slabs in the DFT code, with no zero-point terms. A learned potential proposed the structures, r²SCAN+rVV10 converged them, and any other method is a single point on those. This sort of step missed our check against measurements. Against 6 measured barriers to the desorption of H₂ from Si, Ge and diamond, and of HCl and HBr from Ge, with zero-point terms added and the lowest of our mechanisms for each, r²SCAN+rVV10 was off by 0.33 eV on average (15% of their mean size), and too high in 4. On the same structures the error was 0.34 eV (15%) in HSE06-D3(BJ), 0.43 eV (19%) in rev-vdW-DF2, 0.49 eV (21%) in RPBE. Of 8 differences over 0.3 eV between those cases, r²SCAN+rVV10 had the right sign in 8, and was off by 0.63 eV (39%) on average. Most of the references rest on desorption peaks with an assumed prefactor, and are uncertain by about 15%. The largest misses, on diamond, are each for one mechanism. RPBE has no dispersion term, so can put a state that dispersion binds, as it does a large adsorbed molecule, far too high. The methods' agreement is therefore also counted without it. A value “on a cluster” is a hybrid's on the slab, corrected to the named method on a cluster that is cut from it, and so isn't independent of that hybrid's."], "members": [{"member": "at two bonded surface atoms (Ge–F and Ge–H)", "r²SCAN+rVV10": 2.09, "CCSD(T) on a cluster": 2.31, "HSE06-D3(BJ)": 2.16, "rev-vdW-DF2": 1.88, "RPBE": 1.97, "ωB97M-V on a cluster": 2.28}, {"member": "at two bonded surface atoms (Ge–F and Sn–H)", "r²SCAN+rVV10": 1.95, "CCSD(T) on a cluster": 2.18, "HSE06-D3(BJ)": 2.05, "rev-vdW-DF2": 1.73, "RPBE": 1.82, "ωB97M-V on a cluster": 2.22}], "agreement": {"margin": 0.03, "all methods but CCSD(T) on a cluster and RPBE and ωB97M-V on a cluster": {"on_each_member's_sign": {"agree": 2, "disagree": 0}, "on_each_pair's_order": {"agree": 1, "disagree": 0}}, "all methods": {"on_each_member's_sign": {"agree": 2, "disagree": 0}, "on_each_pair's_order": {"agree": 1, "disagree": 0}}, "HSE06-D3(BJ) against r²SCAN+rVV10": {"on_each_member's_sign": {"agree": 2, "disagree": 0}, "on_each_pair's_order": {"agree": 1, "disagree": 0}, "mean_difference": 0.085, "mean_absolute_difference_as_percent_of_the_mean_size": 4.2, "mean_absolute_difference_in_changes_between_members_as_percent_of_their_mean_size": 21.4}, "rev-vdW-DF2 against r²SCAN+rVV10": {"on_each_member's_sign": {"agree": 2, "disagree": 0}, "on_each_pair's_order": {"agree": 1, "disagree": 0}, "mean_difference": -0.215, "mean_absolute_difference_as_percent_of_the_mean_size": 10.6, "mean_absolute_difference_in_changes_between_members_as_percent_of_their_mean_size": 7.1}, "CCSD(T) on a cluster against r²SCAN+rVV10": {"on_each_member's_sign": {"agree": 2, "disagree": 0}, "on_each_pair's_order": {"agree": 1, "disagree": 0}, "mean_difference": 0.225, "mean_absolute_difference_as_percent_of_the_mean_size": 11.1, "mean_absolute_difference_in_changes_between_members_as_percent_of_their_mean_size": 7.1}, "RPBE against r²SCAN+rVV10": {"on_each_member's_sign": {"agree": 2, "disagree": 0}, "on_each_pair's_order": {"agree": 1, "disagree": 0}, "mean_difference": -0.125, "mean_absolute_difference_as_percent_of_the_mean_size": 6.2, "mean_absolute_difference_in_changes_between_members_as_percent_of_their_mean_size": 7.1}, "ωB97M-V on a cluster against r²SCAN+rVV10": {"on_each_member's_sign": {"agree": 2, "disagree": 0}, "on_each_pair's_order": {"agree": 1, "disagree": 0}, "mean_difference": 0.23, "mean_absolute_difference_as_percent_of_the_mean_size": 11.4, "mean_absolute_difference_in_changes_between_members_as_percent_of_their_mean_size": 57.1}}}, {"quantity": "the largest rise on the whole way from the reactants to the products, any desorption included, in eV", "methods_and_checks": ["Plane-wave PAW DFT on slabs in the DFT code, with no zero-point terms. A learned potential proposed the structures, r²SCAN+rVV10 converged them, and any other method is a single point on those. This sort of step missed our check against measurements. Against 6 measured barriers to the desorption of H₂ from Si, Ge and diamond, and of HCl and HBr from Ge, with zero-point terms added and the lowest of our mechanisms for each, r²SCAN+rVV10 was off by 0.33 eV on average (15% of their mean size), and too high in 4. On the same structures the error was 0.34 eV (15%) in HSE06-D3(BJ), 0.43 eV (19%) in rev-vdW-DF2, 0.49 eV (21%) in RPBE. Of 8 differences over 0.3 eV between those cases, r²SCAN+rVV10 had the right sign in 8, and was off by 0.63 eV (39%) on average. Most of the references rest on desorption peaks with an assumed prefactor, and are uncertain by about 15%. The largest misses, on diamond, are each for one mechanism. RPBE has no dispersion term, so can put a state that dispersion binds, as it does a large adsorbed molecule, far too high. The methods' agreement is therefore also counted without it. A value “on a cluster” is a hybrid's on the slab, corrected to the named method on a cluster that is cut from it, and so isn't independent of that hybrid's."], "members": [{"member": "at two bonded surface atoms (Ge–F and Ge–H)", "r²SCAN+rVV10": 2.09, "CCSD(T) on a cluster": 2.31, "HSE06-D3(BJ)": 2.16, "rev-vdW-DF2": 1.88, "RPBE": 1.97, "ωB97M-V on a cluster": 2.28}, {"member": "at two bonded surface atoms (Ge–F and Sn–H)", "r²SCAN+rVV10": 1.95, "CCSD(T) on a cluster": 2.18, "HSE06-D3(BJ)": 2.05, "rev-vdW-DF2": 1.73, "RPBE": 1.82, "ωB97M-V on a cluster": 2.22}], "agreement": {"margin": 0.03, "all methods but CCSD(T) on a cluster and RPBE and ωB97M-V on a cluster": {"on_each_member's_sign": {"agree": 2, "disagree": 0}, "on_each_pair's_order": {"agree": 1, "disagree": 0}}, "all methods": {"on_each_member's_sign": {"agree": 2, "disagree": 0}, "on_each_pair's_order": {"agree": 1, "disagree": 0}}, "HSE06-D3(BJ) against r²SCAN+rVV10": {"on_each_member's_sign": {"agree": 2, "disagree": 0}, "on_each_pair's_order": {"agree": 1, "disagree": 0}, "mean_difference": 0.085, "mean_absolute_difference_as_percent_of_the_mean_size": 4.2, "mean_absolute_difference_in_changes_between_members_as_percent_of_their_mean_size": 21.4}, "rev-vdW-DF2 against r²SCAN+rVV10": {"on_each_member's_sign": {"agree": 2, "disagree": 0}, "on_each_pair's_order": {"agree": 1, "disagree": 0}, "mean_difference": -0.215, "mean_absolute_difference_as_percent_of_the_mean_size": 10.6, "mean_absolute_difference_in_changes_between_members_as_percent_of_their_mean_size": 7.1}, "CCSD(T) on a cluster against r²SCAN+rVV10": {"on_each_member's_sign": {"agree": 2, "disagree": 0}, "on_each_pair's_order": {"agree": 1, "disagree": 0}, "mean_difference": 0.225, "mean_absolute_difference_as_percent_of_the_mean_size": 11.1, "mean_absolute_difference_in_changes_between_members_as_percent_of_their_mean_size": 7.1}, "RPBE against r²SCAN+rVV10": {"on_each_member's_sign": {"agree": 2, "disagree": 0}, "on_each_pair's_order": {"agree": 1, "disagree": 0}, "mean_difference": -0.125, "mean_absolute_difference_as_percent_of_the_mean_size": 6.2, "mean_absolute_difference_in_changes_between_members_as_percent_of_their_mean_size": 7.1}, "ωB97M-V on a cluster against r²SCAN+rVV10": {"on_each_member's_sign": {"agree": 2, "disagree": 0}, "on_each_pair's_order": {"agree": 1, "disagree": 0}, "mean_difference": 0.23, "mean_absolute_difference_as_percent_of_the_mean_size": 11.4, "mean_absolute_difference_in_changes_between_members_as_percent_of_their_mean_size": 57.1}}}, {"quantity": "the reaction energy, in eV", "methods_and_checks": ["Plane-wave PAW DFT on slabs in the DFT code, with no zero-point terms. A learned potential proposed the structures, r²SCAN+rVV10 converged them, and any other method is a single point on those. This sort of step missed our check against measurements. Against 6 measured barriers to the desorption of H₂ from Si, Ge and diamond, and of HCl and HBr from Ge, with zero-point terms added and the lowest of our mechanisms for each, r²SCAN+rVV10 was off by 0.33 eV on average (15% of their mean size), and too high in 4. On the same structures the error was 0.34 eV (15%) in HSE06-D3(BJ), 0.43 eV (19%) in rev-vdW-DF2, 0.49 eV (21%) in RPBE. Of 8 differences over 0.3 eV between those cases, r²SCAN+rVV10 had the right sign in 8, and was off by 0.63 eV (39%) on average. Most of the references rest on desorption peaks with an assumed prefactor, and are uncertain by about 15%. The largest misses, on diamond, are each for one mechanism. RPBE has no dispersion term, so can put a state that dispersion binds, as it does a large adsorbed molecule, far too high. The methods' agreement is therefore also counted without it. A value “on a cluster” is a hybrid's on the slab, corrected to the named method on a cluster that is cut from it, and so isn't independent of that hybrid's."], "members": [{"member": "at two bonded surface atoms (Ge–F and Ge–H)", "r²SCAN+rVV10": 1.83, "CCSD(T) on a cluster": 1.71, "HSE06-D3(BJ)": 1.66, "rev-vdW-DF2": 1.4, "RPBE": 1.18, "ωB97M-V on a cluster": 1.82}, {"member": "at two bonded surface atoms (Ge–F and Sn–H)", "r²SCAN+rVV10": 1.37, "CCSD(T) on a cluster": 1.24, "HSE06-D3(BJ)": 1.23, "rev-vdW-DF2": 0.96, "RPBE": 0.71, "ωB97M-V on a cluster": 1.43}], "agreement": {"margin": 0.03, "all methods but CCSD(T) on a cluster and RPBE and ωB97M-V on a cluster": {"on_each_member's_sign": {"agree": 2, "disagree": 0}, "on_each_pair's_order": {"agree": 1, "disagree": 0}}, "all methods": {"on_each_member's_sign": {"agree": 2, "disagree": 0}, "on_each_pair's_order": {"agree": 1, "disagree": 0}}, "HSE06-D3(BJ) against r²SCAN+rVV10": {"on_each_member's_sign": {"agree": 2, "disagree": 0}, "on_each_pair's_order": {"agree": 1, "disagree": 0}, "mean_difference": -0.155, "mean_absolute_difference_as_percent_of_the_mean_size": 9.7, "mean_absolute_difference_in_changes_between_members_as_percent_of_their_mean_size": 6.5}, "rev-vdW-DF2 against r²SCAN+rVV10": {"on_each_member's_sign": {"agree": 2, "disagree": 0}, "on_each_pair's_order": {"agree": 1, "disagree": 0}, "mean_difference": -0.42, "mean_absolute_difference_as_percent_of_the_mean_size": 26.3, "mean_absolute_difference_in_changes_between_members_as_percent_of_their_mean_size": 4.3}, "CCSD(T) on a cluster against r²SCAN+rVV10": {"on_each_member's_sign": {"agree": 2, "disagree": 0}, "on_each_pair's_order": {"agree": 1, "disagree": 0}, "mean_difference": -0.125, "mean_absolute_difference_as_percent_of_the_mean_size": 7.8, "mean_absolute_difference_in_changes_between_members_as_percent_of_their_mean_size": 2.2}, "RPBE against r²SCAN+rVV10": {"on_each_member's_sign": {"agree": 2, "disagree": 0}, "on_each_pair's_order": {"agree": 1, "disagree": 0}, "mean_difference": -0.655, "mean_absolute_difference_as_percent_of_the_mean_size": 40.9, "mean_absolute_difference_in_changes_between_members_as_percent_of_their_mean_size": 2.2}, "ωB97M-V on a cluster against r²SCAN+rVV10": {"on_each_member's_sign": {"agree": 2, "disagree": 0}, "on_each_pair's_order": {"agree": 1, "disagree": 0}, "mean_difference": 0.025, "mean_absolute_difference_as_percent_of_the_mean_size": 2.2, "mean_absolute_difference_in_changes_between_members_as_percent_of_their_mean_size": 15.2}}}]}